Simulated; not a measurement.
{"formula": "BiGa3(BO3)4", "space_group": "R32", "property": "quasiparticle band gap", "method": {"name": "G₀W₀ from r²SCAN, without phonons or spin–orbit coupling, but for the values that name the coupling", "program": "dft", "known_error": "In our tests on nine simple compounds of Tl, Pb or Bi, G₀W₀ from r²SCAN was 0.3 eV too wide on average with spin–orbit coupling."}, "notes": ["For the gap with spin–orbit coupling, each band edge is moved as the coupling moves it in r²SCAN.", "Excitons absorb light below this gap: by some tens of meV in a covalent semiconductor, by up to several tenths of an eV in an oxide, and by 1 to 4 eV where molecular ions or separate groups, such as NO₂⁻ or VO₄³⁻, hold them.", "The DFT code gives the quasiparticle levels, and our own scripts extrapolate them in plane waves and k-points and interpolate them onto a denser mesh of k-points.", "Coordinates of k are in the reciprocal axes of the conventional cell."], "values": {"band_gap_eV": 6.32, "gap_type": "indirect", "valence_top_at": "near k = (0, 1, 0.04)", "conduction_bottom_at": "zone-boundary point k = (0.5, 0.5, 0)", "least_direct_gap_eV": 6.5, "least_direct_gap_at": "zone-boundary point k = (0.5, 0.5, 0)", "numerical_error_eV": 0.1, "quasiparticle_weight_at_valence_top": 0.8, "quasiparticle_weight_at_conduction_bottom": 0.84, "gap_between_the_same_states_in_r²SCAN_eV": 4.59, "gap_between_the_same_states_with_bare_exchange_eV": 13.1, "band_gap_with_spin_orbit_eV": 5.31, "gap_type_with_spin_orbit": "indirect, but nearly direct", "conduction_bottom_with_spin_orbit_at": "near k = (0.35, 0.65, 0.21)", "least_direct_gap_with_spin_orbit_eV": 5.37}, "structure": {"cell": {"a": 9.512, "c": 7.479}, "sites": [["Bi", "3a", 0, 0, 0], ["Ga", "9d", 0.5529, 0, 0], ["B", "3b", 0, 0, 0.5], ["B", "9e", 0.4455, 0, 0.5], ["O", "9e", 0.5905, 0, 0.5], ["O", "9e", 0.8545, 0, 0.5], ["O", "18f", 0.0285, 0.2165, 0.1867]], "relaxed_in": "r²SCAN", "starting_structure": "a calculated one from the Alexandria database"}, "ground_state": {"method": "r²SCAN", "program": "dft", "energy_above_hull_meV_per_atom": 8, "band_gap_eV": 4.58, "band_gap_with_spin_orbit_eV": 3.54, "magnetic_order": "none"}, "notes_on_the_results": {"notes": ["On 32 k-points, with the screening and the empty bands cut off at 100 eV, G₀W₀'s gap is an unconverged 5.88 eV. Extrapolating the mesh, from 16 and 32 points, changes that by −0.01 eV. Extrapolating the basis, by runs with harder PAW files and cutoffs of up to 260 eV on a coarser mesh, and by a remainder that is fitted to higher cutoffs in small cells, changes it by +0.46 eV. An edge lies between the mesh's points, where the correction is interpolated. The numerical error is about ±0.10 eV, mostly from the basis."]}, "run_times": {"this_property": ["G₀W₀@r²SCAN quasiparticle energies with their ground state, 5 runs (20 atoms): from 24 s (4 k-points, 513 bands, 100 eV screening cutoff) to 1.8 min (32 k-points, 513 bands, 100 eV screening cutoff) on 4 vCPUs (Intel Xeon), summing to 5.5 min.", "G₀W₀@r²SCAN quasiparticle energies with their ground state (20 atoms, 4 k-points, 1,945 bands, 260 eV screening cutoff): 60 s on 16 vCPUs (Intel Xeon).", "r²SCAN single point with band energies, 2 runs (20 atoms, 54 k-points): 14 s (bands at 6 k-points) and 18 s (bands at 4 k-points) on 4 vCPUs (Intel Xeon).", "r²SCAN+SOC single point with band energies (20 atoms, 54 k-points, with a search for the band edges over many further k-points): 21 s on 16 vCPUs (Intel Xeon).", "Together these used 46 vCPU-minutes."]}}